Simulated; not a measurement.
{"formula": "Hf3Ti2Rh3", "space_group": "P6_3/mcm", "property": "relaxed structure and formation energy", "method": {"name": "r²SCAN", "program": "dft", "known_error": "On alloys and other crystals with few anions or none in our tests, it missed measured formation enthalpies by 0.05 eV per atom and volumes by 1.5% on average. Its competing phases and elements may have used any of our builds. Put on one zero, their energies agreed within 0.13 meV per atom in nine of ten, but about one magnetic run in fifty ended in another state."}, "notes": ["A learned potential took the relaxation's first steps, and DFT finished it. No distortion of lower symmetry was looked for, except any that an order of spins or orbitals brings, so the crystal may be unstable against one.", "The values with spin–orbit coupling rest on a further run, with no atom moved and the spins started along c. All the others leave it out.", "The hull is built from a list of measured and predicted phases of these elements, in the same method. Most of those were relaxed by a learned potential and then loosely by DFT, which in a few left the potential's cell as it was.", "In our tests the cohesive energies of 22 transition metals missed by 0.4 eV per atom on average, and a compound carries its elements' errors in proportion.", "The states at the Fermi level are averaged over about 0.1 eV.", "The formation energy is relative to hcp Hf, ω-Ti (lower in r²SCAN than its usual form) and fcc Rh.", "Our list of phases has no other structure of this formula, so none was compared."], "caution": "Some of these results are doubtful; see the notes after them.", "structure": {"cell": {"a": 7.845, "c": 5.21}, "sites": [["Hf", "6g", 0.2446, 0, 0.25], ["Ti", "4d", "1/3", "2/3", 0], ["Rh", "6g", 0.5971, 0, 0.25]], "relaxed_in": "r²SCAN", "before_relaxation": {"source": "a guess, made by putting other elements into another crystal's structure, and relaxing or resizing it with learned potentials", "space_group": "P6_3/mcm", "cell": {"a": 7.83, "c": 5.209}, "sites": [["Hf", "6g", 0.246, 0, 0.25], ["Ti", "4d", "1/3", "2/3", 0], ["Rh", "6g", 0.5985, 0, 0.25]]}}, "values": {"formation_energy_eV_per_atom": -0.724, "energy_above_hull_meV_per_atom": 2, "cohesive_energy_eV_per_atom": 6.32, "band_gap_eV": 0.0, "states_at_fermi_level_per_eV_per_atom": 0.86, "unenhanced_sommerfeld_coefficient_mJ_per_K2_per_mol_of_atoms": 2.02, "density_g_per_cm3": 11.24, "volume_Å3_per_atom": 17.36, "magnetic_order": "antiferromagnetic", "kind_of_order_is_decided_in_this_method": false, "net_moment_μB_per_formula_unit": 0.0, "formation_energy_with_spin_orbit_eV_per_atom": -0.728, "band_gap_with_spin_orbit_eV": 0.0, "states_at_fermi_level_with_spin_orbit_per_eV_per_atom": 0.87, "dimensions_of_bonding": 3, "is_polar": false, "nearest_neighbours_Å": {"Ti–Ti": 2.6, "Ti–Rh": 2.72, "Hf–Rh": 2.76}, "neighbours": {"Hf": "5 Rh (2 at 2.76, 1 at 2.77 and 2 at 2.89 Å), 6 Hf (4 at 3.24 and 2 at 3.32 Å) and 4 Ti at 3.29 Å", "Ti": "2 Ti at 2.60 Å, 6 Rh at 2.72 Å and 6 Hf at 3.29 Å", "Rh": "4 Ti at 2.72 Å, 5 Hf (2 at 2.76, 1 at 2.77 and 2 at 2.89 Å) and 2 Rh at 3.02 Å"}, "lowest_mixture_of_other_formulas": [{"formula": "Hf2Rh", "space_group": "Fd-3m", "share_of_atoms": 0.375, "formation_energy_eV_per_atom": -0.639, "structure_is_from": "the Materials Project"}, {"formula": "Ti2Rh", "space_group": "I4/mmm", "share_of_atoms": 0.375, "formation_energy_eV_per_atom": -0.667, "structure_is_from": "the Materials Project"}, {"formula": "HfRh", "space_group": "Cmcm", "share_of_atoms": 0.25, "formation_energy_eV_per_atom": -0.946, "structure_is_by_analogy": true}], "energy_above_that_mixture_meV_per_atom": 2}, "notes_on_the_results": {"notes": ["The relaxed crystal is itself among the listed phases, one built by analogy with a form of Hf₃Ti₂Ga₃.", "The magnetic order is undecided, since the lowest states are too close to rank with confidence. DFT often gives a metal weak moments that the real one lacks, so this one's may not be real.", "In its magnetic order, a distortion shifts atoms by up to 0.01 Å, which is averaged out in the structure that is given."]}, "run_times": {"relaxation_and_ground_state": ["The learned potential PET-MAD, first guess at the structure, which DFT may not use (16 atoms): 10 s on 4 vCPUs (AMD EPYC).", "r²SCAN single point, 4 runs (16 atoms): from 15 s (45 k-points, spin-polarised) to 88 s (200 k-points, spin-polarised, light settings) on 4 vCPUs (Intel Xeon), summing to 3.0 min.", "r²SCAN single point, 13 runs (spin-polarised): from 16 s (16 atoms, 288 k-points, light settings) to 6.7 min (32 atoms, 240 k-points) on 16 vCPUs, summing to 25 min.", "r²SCAN relaxation, 2 runs (spin-polarised, 5 steps): 31 s (16 atoms, 175 k-points) and 5.7 min (32 atoms, 100 k-points) on 16 vCPUs (Intel Xeon).", "r²SCAN single point, 3 runs (spin-polarised, light settings): from 78 s (16 atoms, 200 k-points) to 4.7 min (32 atoms, 144 k-points) on 16 vCPUs (Intel Xeon), summing to 10 min.", "r²SCAN single point (16 atoms, 200 k-points, spin-polarised, light settings): 5.6 min on 4 vCPUs (Intel Xeon).", "r²SCAN single point with band energies (32 atoms, 240 k-points, bands at 68 k-points, spin-polarised): 2.0 min on 16 vCPUs (AMD EPYC).", "r²SCAN single point with density of states (32 atoms, 48 k-points, 384-point k-mesh for the density of states, spin-polarised): 98 s on 16 vCPUs (Intel Xeon).", "r²SCAN+SOC single point with density of states (32 atoms, 48 k-points, 384-point k-mesh for the density of states): 6.0 min on 16 vCPUs (Intel Xeon).", "Together these used 14 vCPU-hours."]}}